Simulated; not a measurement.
{"formula": "NaSCN·2H2O", "space_group": "P-1", "property": "relaxed structure and formation energy", "method": {"name": "r²SCAN+rVV10", "program": "dft", "known_error": "On molecular and organic crystals with hydrogen in our tests, none with a Hubbard U, it put 14 formation energies 0.1 eV per atom below their measured enthalpies, and made volumes 5% too small, on average. Its competing phases and elements may have used any of our builds. Put on one zero, their energies agreed within 0.13 meV per atom in nine of ten, but about one magnetic run in fifty ended in another state."}, "notes": ["A learned potential took the relaxation's first steps, and DFT finished it. No distortion of lower symmetry was looked for, except any that an order of spins or orbitals brings, so the crystal may be unstable against one.", "The hull is built from a list of measured and predicted phases of these elements, in the same method. Most of those were relaxed by a learned potential and then loosely by DFT, which in a few left the potential's cell as it was.", "The formation energy leaves out zero-point energy, which matters with so much hydrogen.", "A label such as Na1 counts that element's sites, in the structure's order.", "The formation energy is relative to bcc Na, graphite, O₂ molecules, N₂ molecules, H₂ molecules and orthorhombic S₈.", "The gap in r²SCAN+rVV10 is typically 20 to 30% too narrow, by our tests."], "structure": {"cell": {"a": 6.576, "b": 6.618, "c": 11.693, "alpha": 98.12, "beta": 91.23, "gamma": 103.57}, "sites": [["Na", "2i", 0.0682, 0.1058, 0.1503], ["Na", "2i", 0.2262, 0.4021, 0.4384], ["C", "2i", 0.1057, 0.4788, 0.7142], ["C", "2i", 0.4794, 0.9129, 0.2358], ["O", "2i", 0.0204, 0.0583, 0.3486], ["O", "2i", 0.1784, 0.1752, 0.963], ["O", "2i", 0.3308, 0.3943, 0.2415], ["O", "2i", 0.4869, 0.7198, 0.4984], ["N", "2i", 0.0377, 0.3945, 0.6212], ["N", "2i", 0.4178, 0.0195, 0.6774], ["H", "2i", 0.0409, 0.9266, 0.3687], ["H", "2i", 0.1318, 0.9606, 0.6504], ["H", "2i", 0.172, 0.3056, 0.9346], ["H", "2i", 0.3138, 0.5117, 0.2036], ["H", "2i", 0.3246, 0.1701, 0.9565], ["H", "2i", 0.4521, 0.8185, 0.5609], ["H", "2i", 0.4807, 0.1983, 0.5648], ["H", "2i", 0.4708, 0.3801, 0.2219], ["S", "2i", 0.2001, 0.598, 0.8434], ["S", "2i", 0.3392, 0.8143, 0.1159]], "relaxed_in": "r²SCAN+rVV10", "before_relaxation": {"source": "a calculated one from the Materials Cloud three-dimensional crystals database, as copied in the data set Massive Atomic Diversity", "space_group": "P-1", "cell": {"a": 6.657, "b": 6.681, "c": 11.669, "alpha": 96.87, "beta": 90.89, "gamma": 105.2}, "sites": [["Na", "2i", 0.072, 0.1113, 0.1487], ["Na", "2i", 0.2281, 0.4002, 0.437], ["C", "2i", 0.1053, 0.4721, 0.7168], ["C", "2i", 0.4833, 0.9202, 0.2386], ["O", "2i", 0.0102, 0.0562, 0.3465], ["O", "2i", 0.1803, 0.1751, 0.9575], ["O", "2i", 0.3354, 0.4031, 0.2358], ["O", "2i", 0.4888, 0.7225, 0.5001], ["N", "2i", 0.036, 0.385, 0.6246], ["N", "2i", 0.4184, 0.0132, 0.673], ["H", "2i", 0.0241, 0.9206, 0.3664], ["H", "2i", 0.143, 0.9605, 0.6522], ["H", "2i", 0.1759, 0.3071, 0.9275], ["H", "2i", 0.3219, 0.5248, 0.1986], ["H", "2i", 0.3264, 0.17, 0.9482], ["H", "2i", 0.4531, 0.819, 0.5633], ["H", "2i", 0.4773, 0.1906, 0.5638], ["H", "2i", 0.4769, 0.3919, 0.2162], ["S", "2i", 0.2024, 0.5934, 0.8442], ["S", "2i", 0.3503, 0.8231, 0.1174]]}}, "values": {"formation_energy_eV_per_atom": -0.82, "energy_above_hull_meV_per_atom": 90, "cohesive_energy_eV_per_atom": 4.0, "band_gap_eV": 4.85, "gap_is_direct": false, "least_direct_gap_eV": 4.99, "density_g_per_cm3": 1.59, "volume_Å3_per_atom": 12.22, "magnetic_order": "none", "dimensions_of_bonding": 2, "is_polar": false, "nearest_neighbours_Å": {"O–H": 0.97, "C–N": 1.18, "C–S": 1.63, "Na–O": 2.36}, "neighbours": {"Na1": "4 O at 2.36 to 2.40 Å and 2 S at 2.91 and 2.92 Å [NaO₄S₂ octahedron, angles 80 to 106°]", "Na2": "4 O at 2.36 to 2.43 Å and 2 N at 2.49 and 2.57 Å [NaO₄N₂ octahedron, angles 77 to 98°]", "C1 and C2": "1 N at 1.18 Å and 1 S at 1.63 to 1.64 Å (N–C–S 179 to 180°)", "O1, O2, O3 and O4": "2 H at 0.97 to 0.98 Å (103 to 104° apart) and 2 Na at 2.36 to 2.43 Å (Na–O–Na 98 to 103°)", "N1": "1 C at 1.18 Å and 2 Na at 2.49 and 2.57 Å", "N2": "1 C at 1.18 Å", "H1": "1 O at 0.97 Å, facing 1 N at 2.09 Å (O–H···N 156°)", "H2, H6 and H7": "1 O at 0.97 to 0.98 Å, facing 1 N at 1.82 to 1.88 Å (O–H···N 169 to 175°)", "H3, H4, H5 and H8": "1 O at 0.97 to 0.98 Å, facing 1 S at 2.29 to 2.37 Å (O–H···S 162 to 170°)", "S1 and S2": "1 C at 1.63 to 1.64 Å and 1 Na at 2.91 to 2.92 Å"}, "shortest_distances_of_other_pairs_Å": {"Na–Na": 3.61}, "lowest_mixture_of_other_formulas": [{"formula": "(NH4)2S", "space_group": "Fm-3m", "share_of_atoms": 0.55, "formation_energy_eV_per_atom": -0.377, "structure_is_from": "OQMD"}, {"formula": "Na2SO4", "space_group": "Fddd", "share_of_atoms": 0.35, "formation_energy_eV_per_atom": -2.009, "structure_is_from": "the Materials Project"}, {"formula": "C", "share_of_atoms": 0.1}], "energy_above_that_mixture_meV_per_atom": 90}, "notes_on_the_results": {"notes": ["Through its 4 O and 2 S, Na1 shares edges with 2 Na. Through its 4 O and 2 N, Na2 shares edges with 3 Na. That count leaves out C.", "The strongest bonds, judged by their lengths, form layers, and the shortest contact between those is N–H at 1.88 Å. Between atoms other than H it is O–N at 2.85 Å.", "Another structure of this formula, a measured one (COD 8104450) in space group C2/c, lies 1 meV per atom below the crystal, which counts as a tie, and its volume is about 3% smaller.", "No moments survive from a start with parallel spins.", "The band gap is indirect, from the zone-boundary point k = (0.5, 0, −0.5) to a point near k = (0.04, 0.06, −0.05). The least direct gap lies at a point near k = (0.12, 0.14, −0.17). Here k is in the reciprocal axes of the conventional cell."]}, "run_times": {"relaxation_and_ground_state": ["The learned potential PET-MAD, first guess at the structure, which DFT may not use (40 atoms): 16 s on 4 vCPUs (AMD EPYC).", "r²SCAN+rVV10 single point (40 atoms, 24 k-points, spin-polarised): 15 s on 16 vCPUs (AMD EPYC).", "r²SCAN+rVV10 relaxation, 2 runs (40 atoms): 20 s (24 k-points, 8 steps) and 25 s (100 k-points, 2 steps) on 16 vCPUs (AMD EPYC).", "r²SCAN+rVV10 single point with band energies, 3 runs (40 atoms, 24 k-points): from 8 s (bands at 15 k-points) to 19 s (bands at 75 k-points) on 16 vCPUs (AMD EPYC), summing to 42 s.", "Together these used 28 vCPU-minutes."]}}